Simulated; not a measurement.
{"series": "TiI4* + Si* → TiI3* + SiI* on C54-TiSi₂(111)", "what_changes": "the layer that covers the face", "about": "These values are gathered from the members' own records, and the series may have further members that aren't given here. A pair of members is compared in the methods that have both. The methods disagree on it if two put it in opposite orders, each by more than any stated margin, and it's otherwise too close to tell if one is within that margin. Signs are counted likewise. A percentage is null where the mean size is within the margin. Agreement between methods doesn't show that they're right.", "quantities": [{"quantity": "the top above the reactants, in eV", "methods_and_checks": ["Plane-wave PAW DFT. rev-vdW-DF2 made the structures and vibrations, from starts that learned potentials proposed, and r²SCAN+rVV10, optB88-vdW and RPBE are single points on those structures. optB88-vdW is close kin to rev-vdW-DF2, so their agreement shows little. RPBE has no dispersion, so it binds large fragments too weakly, to the slab and to each other. A star marks what is adsorbed. Energies are electronic, with no zero-point energy unless they say so. PET-MAD ran with D3 dispersion. A covered cell keeps its whole layer, and no barrier to getting through that is counted. Against 15 barriers of small molecules on Ru, Rh, Ir and NiAl, derived from measurements (three are those of functionals that match molecular beams, one of them RPBE), the mean absolute error was 0.41 eV (46% of the mean size) in rev-vdW-DF2, 0.50 (55%) in r²SCAN+rVV10, 0.35 (39%) in optB88-vdW and 0.16 (18%) in RPBE. On average rev-vdW-DF2 put the 7 from the gas 0.56 eV (77%) too low, the 5 splittings on the surface 0.29 eV (31%) too low and the 3 recombinations 0.28 eV (22%) too high. In rev-vdW-DF2, 29 differences between them of over 0.2 eV (0.87 on average) were 58% off, and 86% had the right sign. So rev-vdW-DF2 missed our pass mark (0.2 eV and 25%, with differences under 50% off and 85% right in sign). RPBE met it. Trends between faces are barely tested. No measured case had a halogen, a precursor or a large ligand, or was on Mo or a silicide. That check is of clean faces. Among spectators only two values were checked, water's binding among O on Ru and CO's barrier to burning among O on Rh (with 0.44 of a layer, against the measured 0.5), and the mean absolute error was 0.18 eV (20% of the mean size) in rev-vdW-DF2, 0.33 (37%) in r²SCAN+rVV10, 0.18 (21%) in optB88-vdW and 0.27 (30%) in RPBE. These are too few for a pass."], "members": [{"member": "none", "rev-vdW-DF2": 0.11, "r²SCAN+rVV10": 0.19, "optB88-vdW": 0.24, "RPBE": 0.35}, {"member": "Si*, 12 in the cell, or 8.8 a nm²", "note": "Its own record lists doubts.", "rev-vdW-DF2": 0.34, "r²SCAN+rVV10": 0.42, "optB88-vdW": 0.39, "RPBE": 0.75}], "agreement": {"margin": 0.05, "all methods but RPBE": {"on_each_member's_sign": {"agree": 2, "disagree": 0}, "on_each_pair's_order": {"agree": 1, "disagree": 0}}, "all methods": {"on_each_member's_sign": {"agree": 2, "disagree": 0}, "on_each_pair's_order": {"agree": 1, "disagree": 0}}, "r²SCAN+rVV10 against rev-vdW-DF2": {"on_each_member's_sign": {"agree": 2, "disagree": 0}, "on_each_pair's_order": {"agree": 1, "disagree": 0}, "mean_difference": 0.08, "mean_absolute_difference_as_percent_of_the_mean_size": 35.6, "mean_absolute_difference_in_changes_between_members_as_percent_of_their_mean_size": 0.0}, "optB88-vdW against rev-vdW-DF2": {"on_each_member's_sign": {"agree": 2, "disagree": 0}, "on_each_pair's_order": {"agree": 1, "disagree": 0}, "mean_difference": 0.09, "mean_absolute_difference_as_percent_of_the_mean_size": 40.0, "mean_absolute_difference_in_changes_between_members_as_percent_of_their_mean_size": 34.8}, "RPBE against rev-vdW-DF2": {"on_each_member's_sign": {"agree": 2, "disagree": 0}, "on_each_pair's_order": {"agree": 1, "disagree": 0}, "mean_difference": 0.325, "mean_absolute_difference_as_percent_of_the_mean_size": 144.4, "mean_absolute_difference_in_changes_between_members_as_percent_of_their_mean_size": 73.9}}}]}